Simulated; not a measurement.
{"material": "amorphous Zr₀.₈Ca₀.₂O₁.₈ on GaN", "family": "amorphous insulators on GaN and silicon carbide", "design": {"channel": "GaN", "host": "Zr", "guest": "Ca", "share": 0.2, "nitrogen": 0}, "what": "one cell of amorphous Zr₀.₈Ca₀.₂O₁.₈", "formula": "Ca7Zr28O63", "method": "Quenched from the melt with the learned potential PET-MAD, which also gave the vibrations, and relaxed with its cell in r²SCAN (our DFT code). The gap with vibrations is from one snapshot, so its difference from the gap at rest is noisy. A gap is at Γ. It passes over one filled level for every 20 anions, and up to as many empty ones that are spread over fewer than ten atoms. The optical permittivity is from r²SCAN in VASP.", "check_against_measurements": {"summary": "Barriers for holes were compared with 18 photoemission values from three groups, mostly of simple oxides on GaN. A change of insulator within one group's values was 0.63 eV off, against 1.03 eV for predicting no change, but among the metal oxides alone it was hardly better than predicting no change. Barriers for electrons failed the same check (1.6 eV off, no better than no change), and oxynitrides, the interface's own dipole and the other properties are unchecked.", "properties": {"barrier for holes": {"bar": "missed, with an error in a change of 0.63 eV, where 0.5 was allowed and predicting no change gives 1.03", "least_change_taken_as_resolved": "0.65 eV"}}, "failed": {"barrier for electrons": "an error in a change of 1.63 eV, against a bar of 0.50 and 1.60 for predicting no change"}}, "known_limit": "Against 12 measured cases on GaN and SiC, ten of this method's conduction edges were within about 0.8 eV, as often high as low. MgO's was about 3 eV too low, and that of an oxide of Al and Ti 1.5 eV too high. So a change in the barrier for electrons between insulators was no better than predicting none.", "caveats": ["By our own rule, a cell is partly crystallised if its cations' strongest Bragg peak is over half a perfect crystal's. Glassy ones have 0.15 to 0.4 of it, and some lie between.", "The hybrid's gaps of these glasses can miss those of real films by about 2 eV either way. Silica's is 9.9 eV against a measured 8.9 (Afanas'ev and Stesmans, 2000), and MgO's barriers on GaN are 2.3 eV for holes and 0.1 for electrons, against a measured 1.2 and 2.8 (Supardan and colleagues, 2019)."], "quench_ps": 14.1, "partly_crystallised": false, "density_g_cm3": 4.759, "optical_permittivity_zz": 4.164, "gap_ev": {"r2scan": 4.214, "hse06": 5.263, "dielectric_dependent_pbe0": 5.937, "dielectric_dependent_pbe0_with_vibrations": 5.581}, "cations": {"Ca": {"anions_around": 6.143, "median_bond_angstrom": 2.406}, "Zr": {"anions_around": 6.107, "median_bond_angstrom": 2.108}}, "largest_force_left_ev_angstrom": 0.047, "structure_from_learned_potential": {"lattice_angstrom": [[11.007, 0.0, 0.0], [0.0, 11.007, 0.0], [0.0, 0.0, 11.007]], "sites_fractional": [["Ca", 0.2642, 0.2005, 0.8113], ["Zr", 0.2447, 0.7453, 0.4189], ["Ca", 0.8929, 0.3061, 0.8495], ["Zr", 0.7021, 0.8665, 0.4263], ["Zr", 0.1379, 0.4328, 0.9929], ["O", 0.6553, 0.0101, 0.8712], ["O", 0.4681, 0.5349, 0.6518], ["Zr", 0.0431, 0.3107, 0.2626], ["O", 0.2261, 0.6041, 0.5721], ["O", 0.9428, 0.0439, 0.5718], ["O", 0.2018, 0.3382, 0.1748], ["O", 0.5329, 0.8418, 0.2883], ["O", 0.645, 0.9695, 0.585], ["Zr", 0.6106, 0.171, 0.947], ["O", 0.6914, 0.5255, 0.6016], ["O", 0.0556, 0.5983, 0.9545], ["O", 0.5214, 0.5254, 0.8942], ["O", 0.2334, 0.5858, 0.1219], ["Zr", 0.9879, 0.8749, 0.5126], ["O", 0.7278, 0.5684, 0.1058], ["Zr", 0.1499, 0.0272, 0.2716], ["O", 0.1556, 0.4804, 0.3526], ["Ca", 0.5532, 0.1639, 0.6294], ["O", 0.1531, 0.9436, 0.4452], ["Zr", 0.1265, 0.7043, 0.8135], ["O", 0.6497, 0.2958, 0.5143], ["Zr", 0.628, 0.8345, 0.9165], ["Zr", 0.5046, 0.02, 0.2666], ["O", 0.0694, 0.9412, 0.1214], ["O", 0.3786, 0.6333, 0.3703], ["O", 0.0035, 0.605, 0.7038], ["O", 0.9669, 0.3348, 0.4333], ["O", 0.1893, 0.1509, 0.0086], ["O", 0.3363, 0.8331, 0.55], ["O", 0.2009, 0.9918, 0.8186], ["Zr", 0.6027, 0.6968, 0.1751], ["Zr", 0.8265, 0.6342, 0.6796], ["O", 0.4338, 0.1884, 0.9287], ["O", 0.576, 0.7464, 0.5145], ["O", 0.8934, 0.4786, 0.2844], ["Zr", 0.3848, 0.6047, 0.9866], ["O", 0.9721, 0.7033, 0.1616], ["O", 0.3185, 0.0723, 0.2178], ["O", 0.7407, 0.2809, 0.0133], ["Zr", 0.791, 0.4018, 0.4664], ["Zr", 0.0199, 0.2148, 0.5636], ["Zr", 0.0749, 0.0164, 0.9457], ["Zr", 0.3002, 0.4661, 0.6825], ["O", 0.6381, 0.4861, 0.369], ["O", 0.7365, 0.2977, 0.2818], ["Zr", 0.3257, 0.4779, 0.254], ["O", 0.4155, 0.4102, 0.4243], ["O", 0.5013, 0.7553, 0.0287], ["O", 0.6865, 0.0148, 0.3219], ["O", 0.4671, 0.5669, 0.1567], ["O", 0.7243, 0.8199, 0.0771], ["Zr", 0.5615, 0.3035, 0.3482], ["Zr", 0.1369, 0.7541, 0.0937], ["O", 0.4042, 0.0251, 0.6675], ["O", 0.885, 0.3076, 0.6391], ["O", 0.3854, 0.3064, 0.6796], ["O", 0.0577, 0.7058, 0.4276], ["O", 0.4784, 0.1429, 0.4059], ["O", 0.64, 0.2711, 0.7899], ["Ca", 0.8459, 0.9902, 0.1879], ["Zr", 0.3422, 0.2233, 0.0847], ["Zr", 0.499, 0.8664, 0.6349], ["O", 0.8886, 0.5637, 0.5014], ["O", 0.0315, 0.8245, 0.9231], ["O", 0.7798, 0.5146, 0.8207], ["O", 0.258, 0.7528, 0.952], ["O", 0.5509, 0.1114, 0.1207], ["O", 0.2205, 0.8211, 0.2518], ["O", 0.5059, 0.7873, 0.7889], ["O", 0.1413, 0.1885, 0.3832], ["O", 0.9306, 0.089, 0.8713], ["O", 0.8891, 0.8741, 0.355], ["Zr", 0.2291, 0.9691, 0.642], ["Ca", 0.8646, 0.6742, 0.9843], ["Ca", 0.8173, 0.974, 0.7321], ["Zr", 0.9022, 0.6602, 0.3175], ["O", 0.9937, 0.1369, 0.2213], ["O", 0.8301, 0.8018, 0.5789], ["O", 0.1793, 0.1408, 0.6249], ["O", 0.3206, 0.3956, 0.9926], ["O", 0.0982, 0.8312, 0.6633], ["O", 0.2573, 0.5594, 0.8328], ["Zr", 0.7906, 0.4037, 0.1408], ["Ca", 0.3049, 0.2425, 0.4906], ["O", 0.7276, 0.7086, 0.3232], ["Zr", 0.613, 0.4518, 0.7645], ["O", 0.1546, 0.3733, 0.593], ["Zr", 0.0741, 0.517, 0.513], ["Zr", 0.5232, 0.5701, 0.482], ["O", 0.1016, 0.3401, 0.8482], ["O", 0.7693, 0.7689, 0.8163], ["O", 0.4393, 0.3277, 0.2084], ["O", 0.9703, 0.3739, 0.0855]]}, "structure_after_r2scan": {"lattice_angstrom": [[11.061, 0.075, -0.097], [0.075, 10.778, -0.145], [-0.097, -0.145, 11.25]], "sites_fractional": [["Ca", 0.2618, 0.2228, 0.8142], ["Zr", 0.2433, 0.7476, 0.4225], ["Ca", 0.8767, 0.3043, 0.8426], ["Zr", 0.7166, 0.8747, 0.4361], ["Zr", 0.1227, 0.4209, 0.0057], ["O", 0.6544, 0.0091, 0.8724], ["O", 0.4747, 0.5538, 0.6383], ["Zr", 0.0485, 0.3122, 0.2729], ["O", 0.2285, 0.6085, 0.5608], ["O", 0.9494, 0.0472, 0.5829], ["O", 0.2046, 0.3313, 0.1816], ["O", 0.5032, 0.8356, 0.2467], ["O", 0.6533, 0.9781, 0.5872], ["Zr", 0.6054, 0.1729, 0.9451], ["O", 0.6926, 0.5342, 0.5958], ["O", 0.0547, 0.593, 0.9578], ["O", 0.5036, 0.505, 0.8737], ["O", 0.2226, 0.5819, 0.1313], ["Zr", 0.9953, 0.8747, 0.5242], ["O", 0.7296, 0.5576, 0.1068], ["Zr", 0.1486, 0.0222, 0.2784], ["O", 0.1567, 0.473, 0.3579], ["Ca", 0.5585, 0.1677, 0.628], ["O", 0.1564, 0.9412, 0.4555], ["Zr", 0.124, 0.7012, 0.818], ["O", 0.643, 0.3085, 0.52], ["Zr", 0.6316, 0.8291, 0.9103], ["Zr", 0.498, 0.0153, 0.2571], ["O", 0.075, 0.9466, 0.1185], ["O", 0.3774, 0.637, 0.365], ["O", 0.0049, 0.603, 0.7039], ["O", 0.9719, 0.3402, 0.44], ["O", 0.189, 0.1597, 0.0072], ["O", 0.3411, 0.8316, 0.5538], ["O", 0.2067, 0.9969, 0.8227], ["Zr", 0.5984, 0.6951, 0.1636], ["Zr", 0.8276, 0.6337, 0.6811], ["O", 0.4301, 0.1963, 0.928], ["O", 0.5783, 0.7618, 0.4934], ["O", 0.8956, 0.4772, 0.2891], ["Zr", 0.3792, 0.5886, 0.9823], ["O", 0.9653, 0.7104, 0.163], ["O", 0.312, 0.0722, 0.2196], ["O", 0.7381, 0.2729, 0.0219], ["Zr", 0.792, 0.4029, 0.469], ["Zr", 0.0265, 0.2188, 0.5673], ["Zr", 0.0784, 0.0206, 0.9462], ["Zr", 0.3129, 0.481, 0.6697], ["O", 0.6398, 0.4897, 0.364], ["O", 0.7373, 0.2907, 0.295], ["Zr", 0.3237, 0.4784, 0.2531], ["O", 0.4173, 0.4129, 0.4245], ["O", 0.5127, 0.7286, 0.0038], ["O", 0.6793, 0.0014, 0.3164], ["O", 0.4612, 0.5641, 0.1505], ["O", 0.7229, 0.8171, 0.0714], ["Zr", 0.5599, 0.3019, 0.3523], ["Zr", 0.1333, 0.7521, 0.0955], ["O", 0.4107, 0.0308, 0.6672], ["O", 0.8831, 0.3127, 0.634], ["O", 0.3998, 0.3168, 0.677], ["O", 0.0565, 0.7042, 0.4279], ["O", 0.4798, 0.1411, 0.4044], ["O", 0.648, 0.2672, 0.7905], ["Ca", 0.8477, 0.9768, 0.1904], ["Zr", 0.344, 0.2171, 0.0867], ["Zr", 0.5059, 0.8722, 0.6281], ["O", 0.8874, 0.5688, 0.5011], ["O", 0.0347, 0.8252, 0.9251], ["O", 0.7715, 0.5126, 0.8141], ["O", 0.2579, 0.7442, 0.962], ["O", 0.5356, 0.1074, 0.1134], ["O", 0.2073, 0.8221, 0.2586], ["O", 0.5204, 0.7866, 0.7728], ["O", 0.1427, 0.1865, 0.3941], ["O", 0.9324, 0.0889, 0.8721], ["O", 0.8955, 0.879, 0.3666], ["Zr", 0.2362, 0.9709, 0.6517], ["Ca", 0.861, 0.6629, 0.9862], ["Ca", 0.8192, 0.9754, 0.7378], ["Zr", 0.9004, 0.6634, 0.315], ["O", 0.9931, 0.1339, 0.2341], ["O", 0.8364, 0.8069, 0.5866], ["O", 0.1859, 0.1455, 0.6318], ["O", 0.3077, 0.396, 0.994], ["O", 0.1065, 0.8283, 0.6688], ["O", 0.2586, 0.5627, 0.8185], ["Zr", 0.789, 0.393, 0.1527], ["Ca", 0.3094, 0.2409, 0.4936], ["O", 0.7277, 0.7218, 0.3136], ["Zr", 0.6078, 0.4482, 0.7479], ["O", 0.1592, 0.3789, 0.6008], ["Zr", 0.0728, 0.5182, 0.5127], ["Zr", 0.5259, 0.5784, 0.4715], ["O", 0.0809, 0.3364, 0.8589], ["O", 0.7781, 0.7682, 0.8175], ["O", 0.4416, 0.3275, 0.2096], ["O", 0.9683, 0.3667, 0.1005]]}, "run_times": ["r²SCAN and HSE06 on the channel's crystal in our DFT code (4 atoms): 11 s on 16 vCPUs (Intel Xeon).", "melt, quench and vibrations of the glass with PET-MAD, 6 runs (98 atoms): 1,842 to 2,009 s each on 4 vCPUs (AMD EPYC).", "r²SCAN relaxation of the glass in our DFT code, 6 runs (98 atoms): 168 to 707 s each on 16 vCPUs (AMD EPYC, Intel Xeon).", "levels of the glass in our DFT code, once with HSE06 and twice with dielectric-dependent PBE0, 6 runs (98 atoms): 200 to 255 s each on 16 vCPUs (AMD EPYC).", "melt and quench of the insulator on the channel with PET-MAD, 10 runs (289 atoms): 650 to 1,430 s each on 16 vCPUs (AMD EPYC, Intel Xeon).", "r²SCAN relaxation of the stack in our DFT code, 10 runs (379 atoms): 449 to 1,597 s each on 16 vCPUs (AMD EPYC, Intel Xeon)."]}